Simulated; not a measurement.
{"formula": "Ca6PN2", "space_group": "C2/m", "property": "electric field gradients and quadrupole couplings", "method": {"name": "r²SCAN", "program": "dft", "known_error": "In our tests on 74 crystals, none a known magnet or with a U, 83 quadrupole couplings lay typically 10% from the measured ones, but small ones can be far off, and in four salts with nearly degenerate d orbitals Fe's Mössbauer splittings were mostly 1.6 to 3 times too large."}, "notes": ["The gradients are for atoms at rest. Vzz is the tensor's principal value of largest size. A coupling is the size of eQVzz/h, for the isotope's tabulated quadrupole moment Q (Stone, IAEA, INDC(NDS)-0833, 2021). A site's number counts its element's sites in the structure's order.", "The remaining notes are on the crystal's structure and ground state.", "r²SCAN can give a metal moments that are too large, or that the real one lacks, and can choose the wrong order."], "caution": "Some of these results are doubtful; see the notes after them.", "values": {"sites": {"Ca1": {"Vzz_1e21_V_per_m2": 4.99, "asymmetry": 0.44, "isotope": "43Ca", "quadrupole_coupling_size_MHz": 4.92, "highest_NQR_line_MHz": 1.03}, "Ca2": {"Vzz_1e21_V_per_m2": 7.1, "asymmetry": 0.94, "isotope": "43Ca", "quadrupole_coupling_size_MHz": 7.0, "highest_NQR_line_MHz": 1.36}, "Ca3": {"Vzz_1e21_V_per_m2": -3.78, "asymmetry": 0.72, "isotope": "43Ca", "quadrupole_coupling_size_MHz": 3.73, "highest_NQR_line_MHz": 0.754}, "P": {"Vzz_1e21_V_per_m2": 2.73, "asymmetry": 0.39}, "N": {"Vzz_1e21_V_per_m2": -1.03, "asymmetry": 0.83, "Vzz_axis": "towards a neighbouring Ca", "isotope": "14N", "quadrupole_coupling_size_MHz": 0.51, "highest_NQR_line_MHz": 0.488}}}, "structure": {"cell": {"a": 12.594, "b": 4.843, "c": 8.613, "beta": 123.22}, "sites": [["Ca", "4i", 0.0286, 0, 0.6936], ["Ca", "4i", 0.2904, 0, 0.4177], ["Ca", "4i", 0.3435, 0, 0.9016], ["P", "2a", 0, 0, 0], ["N", "4i", 0.1784, 0, 0.5862]], "relaxed_in": "r²SCAN", "starting_structure": "a calculated one from the Alexandria database"}, "ground_state": {"method": "r²SCAN", "program": "dft", "energy_above_hull_meV_per_atom": 92, "magnetic_order": "ferromagnetic"}, "notes_on_the_results": {"notes": ["By Löwdin's projections, N's p orbital along the axis of Vzz holds 1.46 electrons, and the two across it 1.45 each on average. These counts move charge from anions to cations, so they compare only between sites with like neighbours, and to about 0.03 electron. In our tests an imbalance of under 0.2 electron followed the gradient poorly.", "At Ca1, Ca2, Ca3 and P, a coarser mesh of k-points may change the gradient by up to a quarter, or by 0.04 × 10²¹ V/m² where it is small.", "The gradients are those of the magnetic state, whose order, uneven filling of the orbitals or slight distortion can give a site a gradient or an asymmetry that the structure's symmetry forbids. Where it makes a site's atoms differ, the largest is given. Vzz runs from −1.03 to −0.64 at N, from +3.92 to +4.99 at Ca1 and from +6.55 to +7.10 at Ca2. An NQR line leaves out the hyperfine field of that order, which would split it.", "Where the asymmetry is near 1, Vzz's sign and axis say little.", "The remaining notes are on the crystal's structure and ground state.", "A distortion to a lower symmetry shifts atoms by up to 0.02 Å, which is averaged out in the structure that is given.", "The ground state's bands, in r²SCAN, touch or overlap only slightly, and that functional can close a real gap."]}, "run_times": {"this_property": ["r²SCAN single point with electric field gradients (9 atoms, 1,920 k-points, spin-polarised): 12 min on 32 vCPUs (AMD EPYC).", "r²SCAN single point with electric field gradients (9 atoms, 882 k-points, spin-polarised): 8.7 min on 16 vCPUs (AMD EPYC).", "r²SCAN single point (9 atoms, 400 k-points, spin-polarised): 5.7 min on 16 vCPUs (AMD EPYC).", "Together these used 10 vCPU-hours."]}}